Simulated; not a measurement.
{"formula": "LiCuVO4", "space_group": "Imma", "property": "electric field gradients and quadrupole couplings", "method": {"name": "r²SCAN+U (U = 3 eV on Cu and 1 eV on V)", "program": "dft", "known_error": "In our tests on 74 crystals, none a known magnet or with a U, 83 quadrupole couplings lay typically 10% from the measured ones, but small ones can be far off, and in four salts with nearly degenerate d orbitals Fe's Mössbauer splittings were mostly 1.6 to 3 times too large."}, "notes": ["The gradients are for atoms at rest. Vzz is the tensor's principal value of largest size. A coupling is the size of eQVzz/h, for the isotope's tabulated quadrupole moment Q (Stone, IAEA, INDC(NDS)-0833, 2021). A site's number counts its element's sites in the structure's order.", "The remaining notes are on the crystal's structure and ground state.", "In our tests on ten oxides and oxychlorides of divalent Cu, the gap in r²SCAN with a U missed measured ones by 0.4 eV on average, and was from 1.0 too narrow to 0.4 too wide.", "r²SCAN+U can choose the wrong magnetic order, or give one to a crystal that really has none."], "caution": "The crystal's structure or ground state is in some doubt; see the notes after the results.", "structure": {"cell": {"a": 5.759, "b": 5.647, "c": 8.741}, "sites": [["Li", "4a", 0, 0, 0], ["Cu", "4c", 0.25, 0.25, 0.25], ["V", "4e", 0, 0.25, 0.6334], ["O", "8h", 0, 0.0121, 0.2508], ["O", "8i", 0.2359, 0.25, 0.5228]], "relaxed_in": "r²SCAN+U (U = 3 eV on Cu and 1 eV on V)", "starting_structure": "a calculated one from the Materials Project"}, "values": {"sites": {"Li": {"Vzz_1e21_V_per_m2": 0.145, "asymmetry": 0.2, "isotope": "7Li", "quadrupole_coupling_size_MHz": 0.14, "highest_NQR_line_MHz": 0.07}, "Cu": {"Vzz_1e21_V_per_m2": -17.9, "asymmetry": 0.01, "Vzz_axis": "along c", "isotope": "63Cu", "quadrupole_coupling_size_MHz": 95.1, "highest_NQR_line_MHz": 47.5}, "V": {"Vzz_1e21_V_per_m2": -1.35, "asymmetry": 0.39, "isotope": "51V", "quadrupole_coupling_size_MHz": 1.69, "highest_NQR_line_MHz": 0.357}, "O1": {"Vzz_1e21_V_per_m2": -4.12, "asymmetry": 0.77, "isotope": "17O", "quadrupole_coupling_size_MHz": 2.55, "highest_NQR_line_MHz": 0.701}, "O2": {"Vzz_1e21_V_per_m2": 2.32, "asymmetry": 0.6, "isotope": "17O", "quadrupole_coupling_size_MHz": 1.43, "highest_NQR_line_MHz": 0.406}}}, "ground_state": {"method": "r²SCAN+U", "program": "dft", "energy_above_hull_meV_per_atom": 1, "magnetic_order": "antiferromagnetic"}, "notes_on_the_results": {"notes": ["Among the atoms of Cu, Vzz lies along 2 different directions.", "By Löwdin's projections, Cu's d orbitals hold 9.25 electrons, and dxy + dx²−y² − (dxz + dyz)/2 − dz² is −0.66, with z along the axis of Vzz. These counts move charge from anions to cations, so they compare only between sites with like neighbours, and to about 0.03 electron. A positive imbalance makes Vzz more positive, but uneven p orbitals, which aren't counted, often outweigh it.", "The gradients are those of the magnetic state, whose order, uneven filling of the orbitals or slight distortion can give a site a gradient or an asymmetry that the structure's symmetry forbids. Where it makes a site's atoms differ, the largest is given. Vzz runs from −1.35 to −1.30 at V. An NQR line leaves out the hyperfine field of that order, which would split it.", "The remaining notes are on the crystal's structure and ground state.", "The crystal's relaxation moved far from the starting structure.", "Learned potentials relaxed some other structures of this formula and put them higher, and DFT didn't calculate them, so one may still be lower.", "The electrons with a U may settle in several states, and this is the lowest that a search found in this cell."]}, "run_times": {"this_property": ["r²SCAN+U single point with electric field gradients (28 atoms, 160 k-points, spin-polarised): 76 s on 16 vCPUs (AMD EPYC).", "r²SCAN+U single point (28 atoms, 160 k-points, spin-polarised): 84 s on 16 vCPUs (AMD EPYC).", "Together these used 43 vCPU-minutes."]}}